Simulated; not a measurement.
{"formula": "WB4", "space_group": "P6_3/mmc", "property": "surface energy and work function", "of": {"face": "(1 0 -1 1)", "termination": "B, with 2 B at 0.68 Å beneath it as cut"}, "method": {"name": "r²SCAN on a slab", "program": "dft", "known_error": "In our r²SCAN tests, work functions were 0.2 eV too low on average and up to 0.7 (37 faces of 16 crystals), and five elements' mean surface energies within 21% of measurement; compounds' are untested."}, "notes": ["The surface stress is rough: in our test on one face of a metal, it went from 0.8 to 1.9 N/m with the mesh and the thickness.", "The cut isn't flat, but goes round some atoms.", "The cut breaks 27.1 B–B (1.72 to 1.98 Å), 12.1 W–B (2.28 Å) and 12.1 W–W (2.95 Å) bonds per nm², for the two new faces together.", "The slab is bare and stoichiometric. A learned potential (PET-OMat) chose its cut and starting positions, from which r²SCAN relaxed it. A reconstruction may have been missed, and no other thickness was tried.", "The values leave out spin–orbit coupling."], "caution": "The crystal's structure or ground state is in some doubt; see the notes after the results.", "structure": {"cell": {"a": 2.951, "c": 10.953}, "sites": [["W", "2c", "1/3", "2/3", 0.25], ["B", "4f", "1/3", "2/3", 0.0458], ["B", "4f", "1/3", "2/3", 0.6112]], "relaxed_in": "r²SCAN", "starting_structure": "a calculated one from the Open Quantum Materials Database", "slab": {"atoms": 50, "thickness_A": 12.4, "surface_cell": {"a": 2.95, "b": 11.34, "gamma": 82.5}}}, "values": {"surface_energy_J_per_m2": 3.05, "work_function_eV": 5.11, "tensile_surface_stress_averaged_over_directions_N_per_m": 1.7, "outer_atoms_move_out_from_slab_middle_A": {"B": -0.51}}, "ground_state": {"method": "r²SCAN", "program": "dft", "energy_above_hull_meV_per_atom": 8, "magnetic_order": "none"}, "notes_on_the_results": {"notes": ["The remaining notes are on the crystal's structure and ground state.", "Learned potentials relaxed some other structures of this formula and put them higher, and DFT didn't calculate them, so one may still be lower."]}, "run_times": {"this_property": ["The learned potential PET-OMat, first guess at the structure, which DFT may not use (10 atoms): 11 s on 4 vCPUs (Intel Xeon).", "The learned potential PET-OMat, screening and relaxations of candidate slabs, 3 runs (at most 112 atoms): from 26 s (1 face) to 3.3 min (14 faces) on 16 vCPUs, summing to 5.6 min.", "r²SCAN relaxation in a fixed cell, 2 runs (50 atoms, 52 k-points, cell with vacuum): 40 s (6 steps) and 62 s (7 steps) on 16 vCPUs (Intel Xeon).", "r²SCAN relaxation in a fixed cell (10 atoms, 169 k-points, cell with vacuum, 6 steps): 8 s on 4 vCPUs (Intel Xeon Platinum 8488C).", "r²SCAN single point, 2 runs (50 atoms, 95 k-points, cell with vacuum): 3 to 4 s each on one H100 GPU.", "r²SCAN single point, 4 runs (10 atoms): from 6 s (2,166 k-points) to 62 s (2,565 k-points) on 4 vCPUs, summing to 1.8 min.", "Together these used 2.1 vCPU-hours and 8 s of an H100.", "These runs were for 3 cuts of its faces together."]}}